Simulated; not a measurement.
{"formula": "Ag6RhBr12", "space_group": "R-3", "property": "magnetic ground state among collinear orders", "method": {"name": "r²SCAN+rVV10", "program": "dft", "known_error": "On oxides and halides that come out as metals without a U in our tests, it told rightly whether a magnet has a net moment or is an antiferromagnet in 25 of 44, and gave moments to 32 of 38 that have no magnetic order. Its competing phases and elements may have used any of our builds. Put on one zero, their energies agreed within 0.13 meV per atom in nine of ten, but about one magnetic run in fifty ended in another state."}, "caution": "Some of these results are doubtful; see the notes after them.", "values": {"magnetic_order": "none", "kind_of_order_is_decided_in_this_method": true, "net_moment_μB_per_formula_unit": 0.0}, "structure": {"cell": {"a": 11.65, "c": 12.681}, "sites": [["Ag", "18f", 0.0328, 0.2676, 0.6526], ["Rh", "3a", 0, 0, 0], ["Br", "18f", 0.0156, 0.1966, 0.3803], ["Br", "18f", 0.0224, 0.1834, 0.8866]], "relaxed_in": "r²SCAN+rVV10", "starting_structure": "a calculated one from the Alexandria database"}, "ground_state": {"method": "r²SCAN+rVV10", "program": "dft", "energy_above_hull_meV_per_atom": 32}, "notes_on_the_results": {"notes": ["The crystal's relaxation moved far from the starting structure.", "The crystal's strongest bonds, judged by their lengths, formed layers before its relaxation, and now form a three-dimensional network.", "No lower state came from starting with parallel or opposed spins.", "By the formula's charges, there are holes on its Ag or its anions, which r²SCAN+rVV10 may spread too far. So the real crystal may have moments or a gap, as most other salts with such holes do in our calculations."]}}